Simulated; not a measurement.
{"formula": "Ba", "space_group": "Im-3m", "property": "relaxed structure and ground state", "method": {"name": "PBE+D3", "program": "dft", "in_general": "The crystal is relaxed with density functional theory in a plane-wave PAW code, using PBE+D3, with spin. That is PBE, a GGA functional, with the D3(BJ) correction for dispersion forces. DFT starts from a learned potential's guess (PET-MAD or PET-OMat) where that lies near the starting structure, and from the starting structure too where the guess goes far. A few collinear magnetic orders are tried wherever a moment survives, and the relaxation keeps the starting symmetry unless such an order lowers it. All this is at 0 K, for perfectly ordered crystals, without zero-point energy, spin–orbit coupling or a Hubbard U."}, "values": {"volume_Å3_per_atom": 59.64, "density_g_per_cm3": 3.82, "formation_energy_eV_per_atom": 0.0, "band_gap_eV": 0.0, "magnetic_order": "none"}, "structure": {"cell": {"a": 4.923}, "sites": [["Ba", "2a", 0, 0, 0]], "relaxed_in": "PBE+D3", "starting_structure": "a measured one from the Crystallography Open Database", "before_relaxation": {"space_group": "Im-3m", "cell": {"a": 5.025}, "sites": [["Ba", "2a", 0, 0, 0]]}}, "measured": ["Measured at 300 K: a = 5.025 Å (Wyckoff, Crystal Structures, volume 1, 1963; COD 9008529). The relaxed volume is 6.0% smaller."], "notes_on_the_results": {"notes": ["Relaxed Ba: space group Im-3m, 1 atom in the primitive cell, 59.64 Å³ per atom, 3.82 g/cm³", "Neighbours: Ba has 14 Ba (8 at 4.26 and 6 at 4.92 Å).", "Formation energy: 0.000 eV per atom, from bcc Ba (space group Im-3m).", "Magnetism: no moments survive from a start with parallel spins.", "Band gap (PBE+D3): none, so it is a metal. The density of states at the Fermi level, averaged over about 0.1 eV, is 1.21 per eV per atom."]}, "run_times": {"this_calculation": ["PBE+D3 single point (1 atom, 6×6×6 k-mesh, spin-polarised): 2 s on 4 vCPUs (AMD EPYC).", "PBE+D3 relaxation, 2 runs (1 atom): 3 s (12×12×12 k-mesh, 5 steps) and 4 s (16×16×16 k-mesh, 4 steps) on 4 vCPUs (AMD EPYC).", "PBE+D3 single point with band energies (1 atom, 9×9×9 k-mesh, bands at 145 k-points): 1 s on 4 vCPUs (AMD EPYC).", "s-dftd3, D3 dispersion energies at several volumes (1 atom): 1 s on 4 vCPUs (Intel Xeon).", "Together these used 44 vCPU-seconds."]}}